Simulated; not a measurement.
{"formula": "V2RhPtH", "space_group": "P4/mmm", "property": "electric field gradients and quadrupole couplings", "method": {"name": "r²SCAN", "program": "dft", "known_error": "These runs use the DFT code's usual PAW data, as the ground state did."}, "notes": ["The gradients are for atoms at rest. Vzz is the tensor's principal value of largest size. A coupling is the size of eQVzz/h, for the isotope's tabulated quadrupole moment Q (Stone, IAEA, INDC(NDS)-0833, 2021).", "Spin–orbit coupling is left out, which can move the gradients at and beside Pt. In our tests it moved some heavy elements' by next to nothing, and Bi's in Bi₂Se₃ by over half.", "We haven't compared a gradient at Pt with measurement, so the known error doesn't cover it.", "The gradients are those of the magnetic state, whose order, uneven filling of the orbitals or slight distortion can give a site a gradient or an asymmetry that the structure's symmetry forbids. Where it makes a site's atoms differ, the largest is given. An NQR line leaves out the hyperfine field of that order, which would split it.", "Our tests had no ²H."], "caution": "Some of these results are doubtful; see the notes after them.", "values": {"sites": {"V": {"Vzz_1e21_V_per_m2": 1.53, "asymmetry": 0.29, "isotope": "51V", "quadrupole_coupling_size_MHz": 1.92, "highest_NQR_line_MHz": 0.409}, "Rh": {"Vzz_1e21_V_per_m2": 2.99, "asymmetry": 0.0}, "Pt": {"Vzz_1e21_V_per_m2": -0.42, "asymmetry": 0.0, "Vzz_axis": "along c"}, "H": {"Vzz_1e21_V_per_m2": -0.31, "asymmetry": 0.0, "isotope": "2H", "quadrupole_coupling_size_MHz": 0.022, "highest_NQR_line_MHz": 0.016}}}, "structure": {"cell": {"a": 3.869, "c": 3.821}, "sites": [["V", "2e", 0, 0.5, 0.5], ["Rh", "1a", 0, 0, 0], ["Pt", "1c", 0.5, 0.5, 0], ["H", "1b", 0, 0, 0.5]], "relaxed_in": "r²SCAN", "starting_structure": "a calculated one from the Open Quantum Materials Database"}, "ground_state": {"method": "r²SCAN", "program": "dft", "energy_above_hull_meV_per_atom": 12, "magnetic_order": "antiferromagnetic"}, "notes_on_the_results": {"notes": ["At Pt, a coarser mesh of k-points changes the gradient by 9%.", "By Löwdin's projections in the DFT code, Pt's d orbitals hold 8.85 electrons, and dxy + dx²−y² − (dxz + dyz)/2 − dz² is −0.01, with z along the axis of Vzz. These counts move charge from anions to cations, so they compare only between sites with like neighbours, and to about 0.03 electron. A positive imbalance makes Vzz more positive, but uneven p orbitals, which aren't counted, often outweigh it.", "The gradient at Pt is what is left of large parts that cancel.", "At V, Rh and H, a coarser mesh of k-points may change the gradient by up to a quarter, or by 0.04 × 10²¹ V/m² where it is small.", "The remaining notes are on the crystal's structure and ground state.", "Only some starts reach its moments, and DFT often gives such a metal moments that the real one lacks, so this one's may not be real."]}, "run_times": {"this_property": ["r²SCAN single point with electric field gradients (5 atoms, 6,750 k-points, spin-polarised): 4.7 min on 4 vCPUs (Intel Xeon).", "r²SCAN single point with electric field gradients on a coarser k-mesh as a check (5 atoms, 3,168 k-points, spin-polarised): 94 s on 4 vCPUs (Intel Xeon).", "r²SCAN single point (5 atoms, 1,458 k-points, spin-polarised): 97 s on 4 vCPUs (Intel Xeon).", "Together these used 31 vCPU-minutes."]}}